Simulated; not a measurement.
{"series": "A free film of tetragonal (P4₂/nmc) Hf0.5Zr0.5O2 with (100) faces, 8 layers of cations thick, bare", "what_changes": "the strain", "about": "These values are gathered from the members' own records, and the series may have further members that aren't given here. A pair of members is compared in the methods that have both. The methods disagree on it if two put it in opposite orders, each by more than any stated margin, and it's otherwise too close to tell if one is within that margin. Signs are counted likewise. A percentage is null where the mean size is within the margin. Agreement between methods doesn't show that they're right.", "quantities": [{"quantity": "the mean surface energy of its two faces, in J/m²", "methods_and_checks": ["Single points, in VASP unless another code is named, on r²SCAN+rVV10 structures that the learned potential PET-MAD searched, at 0 K with static nuclei. One-shot HSE06 is HSE06's energy and levels on r²SCAN+rVV10's orbitals, without self-consistency. r²SCAN+rVV10's bare surface energies, as means over Wulff shapes, against 17 measured on oxides, nearly all by calorimetry on powders: 28% off on average (our mark is 25%), and 7 are too large in size; the changes between them are 79% off (mark 50%), and 37 of 49 go the right way. This missed our marks. The measurements disagree too: monoclinic ZrO2 has 3.45 J/m² by its heat of solution (Radha et al., 2009), and 1.93 by that of adsorbing water (Drazin and Castro, 2015). r²SCAN+rVV10's shifts of the outer atoms, against 18 from diffraction on TiO2, Al2O3, MgO and ZnO: 64% off on average (our mark is 40%), and 12 are too large in size; 16 of 18 have the right sign. This missed our marks. A search with twice the effort, from another seed, found a lower form, by over 0.02 J/m², in 0 of 40 bare films that keep their phase. The largest gain was 0.00 J/m², or 0% of their mean surface energy. The records give the forms so found, but a film with no such start may have missed as much."], "members": [{"member": "at -3% biaxial strain", "note": "It has left its phase, as it was cut."}, {"member": "at -1.5% biaxial strain", "note": "It has left its phase, as it was cut."}, {"member": "at its crystal's own lattice", "note": "A film that we count as having left this phase is 0.30 J/m² lower in r²SCAN+rVV10. Any faces with which it leaves its phase are passed over, so its faces needn't be those that it has at other thicknesses.", "r²SCAN+rVV10": 1.901, "r²SCAN": 1.646, "PBEsol": 1.55, "LDA": 1.832, "one-shot HSE06": 1.544, "HSE06": 1.543}, {"member": "at +1.5% biaxial strain", "note": "It has left its phase, as it was cut."}, {"member": "at +3% biaxial strain", "note": "A film that we count as having left this phase is 0.34 J/m² lower in r²SCAN+rVV10. Any faces with which it leaves its phase are passed over, so its faces needn't be those that it has at other thicknesses.", "r²SCAN+rVV10": 1.957, "r²SCAN": 1.719, "PBEsol": 1.58, "LDA": 1.802, "one-shot HSE06": 1.581, "HSE06": 1.576}, {"member": "with its lattice free", "note": "It has left its phase, as it was cut."}], "agreement": {"margin": 0.02, "all methods": {"on_each_member's_sign": {"agree": 2, "disagree": 0}, "on_each_pair's_order": {"agree": 0, "disagree": 1}}, "r²SCAN against r²SCAN+rVV10": {"on_each_member's_sign": {"agree": 2, "disagree": 0}, "on_each_pair's_order": {"agree": 1, "disagree": 0}, "mean_difference": -0.247, "mean_absolute_difference_as_percent_of_the_mean_size": 12.8, "mean_absolute_difference_in_changes_between_members_as_percent_of_their_mean_size": 30.4}, "PBEsol against r²SCAN+rVV10": {"on_each_member's_sign": {"agree": 2, "disagree": 0}, "on_each_pair's_order": {"agree": 1, "disagree": 0}, "mean_difference": -0.364, "mean_absolute_difference_as_percent_of_the_mean_size": 18.9, "mean_absolute_difference_in_changes_between_members_as_percent_of_their_mean_size": 46.4}, "LDA against r²SCAN+rVV10": {"on_each_member's_sign": {"agree": 2, "disagree": 0}, "on_each_pair's_order": {"agree": 0, "disagree": 1}, "mean_difference": -0.112, "mean_absolute_difference_as_percent_of_the_mean_size": 5.8, "mean_absolute_difference_in_changes_between_members_as_percent_of_their_mean_size": 153.6}, "one-shot HSE06 against r²SCAN+rVV10": {"on_each_member's_sign": {"agree": 2, "disagree": 0}, "on_each_pair's_order": {"agree": 1, "disagree": 0}, "mean_difference": -0.367, "mean_absolute_difference_as_percent_of_the_mean_size": 19.0, "mean_absolute_difference_in_changes_between_members_as_percent_of_their_mean_size": 33.9}, "HSE06 against r²SCAN+rVV10": {"on_each_member's_sign": {"agree": 2, "disagree": 0}, "on_each_pair's_order": {"agree": 1, "disagree": 0}, "mean_difference": -0.37, "mean_absolute_difference_as_percent_of_the_mean_size": 19.2, "mean_absolute_difference_in_changes_between_members_as_percent_of_their_mean_size": 41.1}}}, {"quantity": "the film's energy over the compound's usual crystal, in meV per cation", "methods_and_checks": ["Single points, in VASP unless another code is named, on r²SCAN+rVV10 structures that the learned potential PET-MAD searched, at 0 K with static nuclei. One-shot HSE06 is HSE06's energy and levels on r²SCAN+rVV10's orbitals, without self-consistency. r²SCAN+rVV10's bare surface energies, as means over Wulff shapes, against 17 measured on oxides, nearly all by calorimetry on powders: 28% off on average (our mark is 25%), and 7 are too large in size; the changes between them are 79% off (mark 50%), and 37 of 49 go the right way. This missed our marks. The measurements disagree too: monoclinic ZrO2 has 3.45 J/m² by its heat of solution (Radha et al., 2009), and 1.93 by that of adsorbing water (Drazin and Castro, 2015). r²SCAN+rVV10's shifts of the outer atoms, against 18 from diffraction on TiO2, Al2O3, MgO and ZnO: 64% off on average (our mark is 40%), and 12 are too large in size; 16 of 18 have the right sign. This missed our marks. A search with twice the effort, from another seed, found a lower form, by over 0.02 J/m², in 0 of 40 bare films that keep their phase. The largest gain was 0.00 J/m², or 0% of their mean surface energy. The records give the forms so found, but a film with no such start may have missed as much."], "members": [{"member": "at -3% biaxial strain", "note": "It has left its phase, as it was cut.", "r²SCAN+rVV10": 574.6, "r²SCAN": 509.0, "PBEsol": 488.0, "LDA": 555.1, "one-shot HSE06": 472.7, "HSE06": 471.2}, {"member": "at -1.5% biaxial strain", "note": "It has left its phase, as it was cut.", "r²SCAN+rVV10": 562.8, "r²SCAN": 507.0, "PBEsol": 457.9, "LDA": 495.1, "one-shot HSE06": 470.0, "HSE06": 467.8}, {"member": "at its crystal's own lattice", "note": "A film that we count as having left this phase is 0.30 J/m² lower in r²SCAN+rVV10. Any faces with which it leaves its phase are passed over, so its faces needn't be those that it has at other thicknesses.", "r²SCAN+rVV10": 644.7, "r²SCAN": 590.0, "PBEsol": 555.1, "LDA": 614.6, "one-shot HSE06": 572.2, "HSE06": 570.9}, {"member": "at +1.5% biaxial strain", "note": "It has left its phase, as it was cut.", "r²SCAN+rVV10": 584.3, "r²SCAN": 514.4, "PBEsol": 481.8, "LDA": 554.7, "one-shot HSE06": 485.9, "HSE06": 483.5}, {"member": "at +3% biaxial strain", "note": "A film that we count as having left this phase is 0.34 J/m² lower in r²SCAN+rVV10. Any faces with which it leaves its phase are passed over, so its faces needn't be those that it has at other thicknesses.", "r²SCAN+rVV10": 738.1, "r²SCAN": 670.2, "PBEsol": 640.0, "LDA": 719.8, "one-shot HSE06": 643.2, "HSE06": 640.8}, {"member": "with its lattice free", "note": "It has left its phase, as it was cut.", "r²SCAN+rVV10": 432.5, "r²SCAN": 370.8, "PBEsol": 330.1, "LDA": 381.7, "one-shot HSE06": 334.4, "HSE06": 332.7}], "agreement": {"margin": 3.0, "all methods": {"on_each_member's_sign": {"agree": 6, "disagree": 0}, "on_each_pair's_order": {"agree": 13, "disagree": 1, "too_close_to_tell": 1}}, "r²SCAN against r²SCAN+rVV10": {"on_each_member's_sign": {"agree": 6, "disagree": 0}, "on_each_pair's_order": {"agree": 14, "disagree": 0, "too_close_to_tell": 1}, "mean_difference": -62.6, "mean_absolute_difference_as_percent_of_the_mean_size": 10.6, "mean_absolute_difference_in_changes_between_members_as_percent_of_their_mean_size": 6.5}, "PBEsol against r²SCAN+rVV10": {"on_each_member's_sign": {"agree": 6, "disagree": 0}, "on_each_pair's_order": {"agree": 14, "disagree": 1}, "mean_difference": -97.3, "mean_absolute_difference_as_percent_of_the_mean_size": 16.5, "mean_absolute_difference_in_changes_between_members_as_percent_of_their_mean_size": 7.5}, "LDA against r²SCAN+rVV10": {"on_each_member's_sign": {"agree": 6, "disagree": 0}, "on_each_pair's_order": {"agree": 14, "disagree": 0, "too_close_to_tell": 1}, "mean_difference": -36.0, "mean_absolute_difference_as_percent_of_the_mean_size": 6.1, "mean_absolute_difference_in_changes_between_members_as_percent_of_their_mean_size": 19.1}, "one-shot HSE06 against r²SCAN+rVV10": {"on_each_member's_sign": {"agree": 6, "disagree": 0}, "on_each_pair's_order": {"agree": 14, "disagree": 0, "too_close_to_tell": 1}, "mean_difference": -93.1, "mean_absolute_difference_as_percent_of_the_mean_size": 15.8, "mean_absolute_difference_in_changes_between_members_as_percent_of_their_mean_size": 9.4}, "HSE06 against r²SCAN+rVV10": {"on_each_member's_sign": {"agree": 6, "disagree": 0}, "on_each_pair's_order": {"agree": 15, "disagree": 0}, "mean_difference": -95.0, "mean_absolute_difference_as_percent_of_the_mean_size": 16.1, "mean_absolute_difference_in_changes_between_members_as_percent_of_their_mean_size": 9.4}}}, {"quantity": "the film's gap, in eV", "methods_and_checks": ["Single points, in VASP unless another code is named, on r²SCAN+rVV10 structures that the learned potential PET-MAD searched, at 0 K with static nuclei. One-shot HSE06 is HSE06's energy and levels on r²SCAN+rVV10's orbitals, without self-consistency. The crystals' ionisation energies in HSE06, one-shot or self-consistent, against 9 from photoemission on oxides and GaN: 7% off on average (our mark is 10%), and 3 are too large in size; the changes between them are 71% off (mark 50%), and 24 of 27 go the right way. This missed our marks. A search with twice the effort, from another seed, found a lower form, by over 0.02 J/m², in 0 of 40 bare films that keep their phase. The largest gain was 0.00 J/m², or 0% of their mean surface energy. The records give the forms so found, but a film with no such start may have missed as much. One-shot gaps are wider than self-consistent ones by 10% in TiO2, 32% in CeO2, and within 5% of them in our other compounds that had both."], "members": [{"member": "at -3% biaxial strain", "note": "It has left its phase, as it was cut.", "r²SCAN+rVV10": 3.7, "one-shot HSE06": 4.95, "HSE06": 4.84}, {"member": "at -1.5% biaxial strain", "note": "It has left its phase, as it was cut.", "r²SCAN+rVV10": 3.91, "one-shot HSE06": 5.09, "HSE06": 4.99}, {"member": "at its crystal's own lattice", "note": "A film that we count as having left this phase is 0.30 J/m² lower in r²SCAN+rVV10. Any faces with which it leaves its phase are passed over, so its faces needn't be those that it has at other thicknesses.", "r²SCAN+rVV10": 3.65, "one-shot HSE06": 4.87, "HSE06": 4.75}, {"member": "at +1.5% biaxial strain", "note": "It has left its phase, as it was cut.", "r²SCAN+rVV10": 4.15, "one-shot HSE06": 5.34, "HSE06": 5.22}, {"member": "at +3% biaxial strain", "note": "A film that we count as having left this phase is 0.34 J/m² lower in r²SCAN+rVV10. Any faces with which it leaves its phase are passed over, so its faces needn't be those that it has at other thicknesses.", "r²SCAN+rVV10": 4.15, "one-shot HSE06": 5.36, "HSE06": 5.24}, {"member": "with its lattice free", "note": "It has left its phase, as it was cut.", "r²SCAN+rVV10": 4.43, "one-shot HSE06": 5.63, "HSE06": 5.54}], "agreement": {"margin": 0.05, "all methods": {"on_each_member's_sign": {"agree": 6, "disagree": 0}, "on_each_pair's_order": {"agree": 13, "disagree": 0, "too_close_to_tell": 2}}, "one-shot HSE06 against r²SCAN+rVV10": {"on_each_member's_sign": {"agree": 6, "disagree": 0}, "on_each_pair's_order": {"agree": 13, "disagree": 0, "too_close_to_tell": 2}, "mean_difference": 1.21, "mean_absolute_difference_as_percent_of_the_mean_size": 30.2, "mean_absolute_difference_in_changes_between_members_as_percent_of_their_mean_size": 8.2}, "HSE06 against r²SCAN+rVV10": {"on_each_member's_sign": {"agree": 6, "disagree": 0}, "on_each_pair's_order": {"agree": 13, "disagree": 0, "too_close_to_tell": 2}, "mean_difference": 1.1, "mean_absolute_difference_as_percent_of_the_mean_size": 27.5, "mean_absolute_difference_in_changes_between_members_as_percent_of_their_mean_size": 8.2}}}, {"quantity": "the crystal's ionisation energy through the film's faces, as their mean, in eV", "methods_and_checks": ["Single points, in VASP unless another code is named, on r²SCAN+rVV10 structures that the learned potential PET-MAD searched, at 0 K with static nuclei. One-shot HSE06 is HSE06's energy and levels on r²SCAN+rVV10's orbitals, without self-consistency. The crystals' ionisation energies in HSE06, one-shot or self-consistent, against 9 from photoemission on oxides and GaN: 7% off on average (our mark is 10%), and 3 are too large in size; the changes between them are 71% off (mark 50%), and 24 of 27 go the right way. This missed our marks. A search with twice the effort, from another seed, found a lower form, by over 0.02 J/m², in 0 of 40 bare films that keep their phase. The largest gain was 0.00 J/m², or 0% of their mean surface energy. The records give the forms so found, but a film with no such start may have missed as much. One-shot gaps are wider than self-consistent ones by 10% in TiO2, 32% in CeO2, and within 5% of them in our other compounds that had both."], "members": [{"member": "at -3% biaxial strain", "note": "It has left its phase, as it was cut."}, {"member": "at -1.5% biaxial strain", "note": "It has left its phase, as it was cut."}, {"member": "at its crystal's own lattice", "note": "A film that we count as having left this phase is 0.30 J/m² lower in r²SCAN+rVV10. Any faces with which it leaves its phase are passed over, so its faces needn't be those that it has at other thicknesses.", "r²SCAN+rVV10": 7.23, "one-shot HSE06": 7.93, "HSE06": 7.9}, {"member": "at +1.5% biaxial strain", "note": "It has left its phase, as it was cut."}, {"member": "at +3% biaxial strain", "note": "A film that we count as having left this phase is 0.34 J/m² lower in r²SCAN+rVV10. Any faces with which it leaves its phase are passed over, so its faces needn't be those that it has at other thicknesses.", "r²SCAN+rVV10": 7.06, "one-shot HSE06": 7.77, "HSE06": 7.76}, {"member": "with its lattice free", "note": "It has left its phase, as it was cut."}], "agreement": {"margin": 0.05, "all methods": {"on_each_member's_sign": {"agree": 2, "disagree": 0}, "on_each_pair's_order": {"agree": 1, "disagree": 0}}, "one-shot HSE06 against r²SCAN+rVV10": {"on_each_member's_sign": {"agree": 2, "disagree": 0}, "on_each_pair's_order": {"agree": 1, "disagree": 0}, "mean_difference": 0.705, "mean_absolute_difference_as_percent_of_the_mean_size": 9.9, "mean_absolute_difference_in_changes_between_members_as_percent_of_their_mean_size": 5.9}, "HSE06 against r²SCAN+rVV10": {"on_each_member's_sign": {"agree": 2, "disagree": 0}, "on_each_pair's_order": {"agree": 1, "disagree": 0}, "mean_difference": 0.685, "mean_absolute_difference_as_percent_of_the_mean_size": 9.6, "mean_absolute_difference_in_changes_between_members_as_percent_of_their_mean_size": 17.6}}}, {"quantity": "the mean surface stress, in N/m", "methods_and_checks": ["Single points, in VASP unless another code is named, on r²SCAN+rVV10 structures that the learned potential PET-MAD searched, at 0 K with static nuclei. One-shot HSE06 is HSE06's energy and levels on r²SCAN+rVV10's orbitals, without self-consistency. It hasn't been checked against measurements. A search with twice the effort, from another seed, found a lower form, by over 0.02 J/m², in 0 of 40 bare films that keep their phase. The largest gain was 0.00 J/m², or 0% of their mean surface energy. The records give the forms so found, but a film with no such start may have missed as much."], "members": [{"member": "at -3% biaxial strain", "note": "It has left its phase, as it was cut."}, {"member": "at -1.5% biaxial strain", "note": "It has left its phase, as it was cut."}, {"member": "at its crystal's own lattice", "note": "A film that we count as having left this phase is 0.30 J/m² lower in r²SCAN+rVV10. Any faces with which it leaves its phase are passed over, so its faces needn't be those that it has at other thicknesses.", "r²SCAN+rVV10": 5.2}, {"member": "at +1.5% biaxial strain", "note": "It has left its phase, as it was cut."}, {"member": "at +3% biaxial strain", "note": "A film that we count as having left this phase is 0.34 J/m² lower in r²SCAN+rVV10. Any faces with which it leaves its phase are passed over, so its faces needn't be those that it has at other thicknesses.", "r²SCAN+rVV10": 0.84}]}]}